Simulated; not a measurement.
{"formula": "SrSe3", "space_group": "P2_1", "property": "orbital make-up of the electronic states", "method": {"name": "r²SCAN+rVV10, with Löwdin's projections of the states", "program": "our DFT code", "known_error": "In our tests on 61 crystals, our DFT code and VASP agreed within 0.05 eV on a centre and 1 point on a share nine times in ten, but another choice of orbitals often changes a share by 10 to 60% of itself, and typically moves a centre by 0.1 eV, or by 0.3 for an early metal's d and 0.7 for a metal's p."}, "notes": ["Our DFT code projects the states on free atoms' orbitals, made orthogonal by Löwdin's method, and our own script averages over energy, so counts and shares are approximate.", "A shell's centre is the mean energy of the middle 80% of its filled states, over all its element's atoms, and its marks are the means around their 10% and 90% points. Its count includes its share of the bonds, so a formally empty shell has one too.", "Energies are from the valence-band top, and states are counted down to −17 eV. A shell may have gaps between its marks, so its centre is a mean and needn't be a level. Weight in a distant band can pull a mark far out, and the centre too.", "The shares of the highest filled and the lowest empty state are means over any states that are degenerate with them. Those within 0.3 eV can differ, since a flatter band nearby can outweigh that state.", "The rest of the states lies in shells that aren't named, such as most elements' outer s, or in no orbital, as between the atoms. Most metals' empty p shells aren't projected on, so their neighbours' counts and shares take in part of that weight.", "The empty d shell of Sr is projected on for the shares, and not for the counts.", "The d shell of Sr is wide enough to take in part of the neighbours' states, so its weight in the filled states can be too high.", "These states are calculated without spin–orbit coupling, which would split Se 4p.", "The remaining notes are on the crystal's structure and ground state.", "The gap in r²SCAN+rVV10 is typically 20 to 30% too narrow, by our tests."], "structure": {"cell": {"a": 5.739, "b": 5.745, "c": 7.279, "beta": 108.02}, "sites": [["Sr", "2a", 0.1733, 0, 0.35], ["Se", "2a", 0.2617, 0.4942, 0.4906], ["Se", "2a", 0.2699, 0.3081, 0.0061], ["Se", "2a", 0.4873, 0.1462, 0.7989]], "relaxed_in": "r²SCAN+rVV10", "starting_structure": "a calculated one from the Alexandria database"}, "values": {"filled_shells": {"Se 4p": {"electrons_per_atom": 4.5, "centre_eV": -2.19, "lower_mark_eV": -5.5, "upper_mark_eV": -0.4}}, "shares_within_0.3_eV_of_the_valence_band_top_percent": {"Se 4p": 90, "Sr 4d": 6, "the rest": 4}, "shares_within_0.3_eV_of_the_conduction_band_bottom_percent": {"Se 4p": 80, "Sr 4d": 6, "the rest": 14}, "shares_of_the_highest_filled_state_percent": {"Se 4p": 93, "Sr 4d": 3, "the rest": 4}, "shares_of_the_lowest_empty_state_percent": {"Se 4p": 78, "Sr 4d": 7, "the rest": 15}}, "ground_state": {"method": "r²SCAN+rVV10", "program": "our DFT code", "energy_above_hull_meV_per_atom": 91, "magnetic_order": "none"}, "notes_on_the_results": {"notes": ["The remaining notes are on the crystal's structure and ground state.", "Another structure of this formula, one built by analogy with a form of BaSe₃, in space group P-42_1m, lies 59 meV per atom below the crystal."]}, "run_times": {"this_property": ["Our DFT code, r²SCAN+rVV10 single point with density of states, 2 runs (8 atoms, 100 k-points, 800-point k-mesh for the density of states): 68 to 74 s each on 16 vCPUs (Intel Xeon).", "Of these, the runs added for the analysis of the shells (methods run: r²SCAN+rVV10) used 18 vCPU-minutes.", "Of these, the runs added for the analysis of the band edges (methods run: r²SCAN+rVV10) used 20 vCPU-minutes.", "A calculation may also rest on runs that weren't added for it."]}}